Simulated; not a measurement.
{"pair": "S–K", "atomic_numbers": [16, 19], "series": ["Short-range repulsion between S and another atom", "Short-range repulsion between K and another atom"], "about": "The energy of two neutral atoms as they're pushed together, over that of the separate atoms in the same method. It sets how an ion scatters and slows in plasma etching, sputtering and implantation. Each value is that of the lowest electronic state found with the nuclei at rest. A real collision can be too fast to stay in that state, and can eject electrons, and in a solid the neighbours change the last few eV.", "method": "All-electron calculations in PySCF, spin-unrestricted, with scalar relativity (spin-free X2C), Gaussian nuclei, density fitting and no spin–orbit coupling. The basis is Dyall's uncontracted all-electron triple-zeta one, to which we added even-tempered diffuse functions, and d and f functions in its gaps. It has no counterpoise correction. Of the functionals, r²SCAN is the main one, and only ωB97M-V has a term for dispersion.", "search": "At each distance r²SCAN searched the spins and the numbers of filled σ, π, δ and φ orbitals, in the like double-zeta basis, with real orbitals and the symmetry C2v. It moved one electron at a time, tried the neighbouring distances' configurations and orbitals, and tried opposite spins on the two atoms. The other methods ranked up to twelve of its configurations within 2 eV of its lowest, in that basis. Its own lowest few and each of theirs were then run in the triple-zeta basis, where each method gives its lowest. They all start from r²SCAN's orbitals, so they can miss a state that it puts higher or lacks, as where Hartree–Fock would part the two spins further, or slide into another of the same symmetry. No solution's stability was tested, so one may be a saddle point, and too high. For each free atom, up to eight within 2 eV were run in every method. A d-block atom was also run from every high-spin filling of its s and d orbitals, and of their hybrids. Under about 100 eV, Hartree–Fock then made a like search of its own for the pair, and gives the lower of its two results. MP2 and CCSD(T) weren't run on that search's states.", "correlated_methods": "CCSD(T) is unrestricted MP2 in the triple-zeta basis, plus the difference between CCSD(T) and MP2 in the double-zeta one, without its highest empty orbitals. For the pair it's the lowest over the configurations that are lowest in r²SCAN, ωB97M-V or MP2. A run with an amplitude over 0.6 has broken down, and isn't counted, for the pair or for an atom. CCSD(T) also needs the same Hartree–Fock determinant in both bases. So under 100 eV it isn't given where a jump in the difference between their MP2 correlation energies suggests otherwise, as at about 0.2% of points. MP2 and CCSD(T) correlate all 35 electrons.", "formulas": "ZBL, Kr–C and Molière aren't calculations of this pair. They're the general screened Coulomb formulas that simulators of sputtering and implantation use, with the last two on Firsov's screening length, as in SDTrimSP's manual (Mutzke et al., report IPP 2019-02).", "numerical_checks": "A sample of 89 pairs was searched again, about twice as widely. Atoms with open d shells are the hardest to search, and there is one such atom in 39 of those pairs, and two in 14. Of the sample's 1845 distances, the second search was over 0.05 eV lower at 5 (at worst by 0.08 eV, for Mg–La at 2.2 Å, or 4% of its energy of 2.11 eV), and the first at 4 (at worst by 0.12 eV, for Br–Zr at 2 Å, or 7.1% of its energy of -1.67 eV). At 24 test geometries of 12 pairs, a much finer grid, exact integrals on the same density, and dropping fewer nearly dependent functions each moved r²SCAN's repulsion by at most 0.004 eV, and at most 0.7%.", "lab_check": "This sort of pair hasn't been checked against measurements, which we have only for pairs of noble gases. Pairs of noble gases missed our check against 26 curves of 14 pairs, which were fitted to the scattering of fast beams between 1954 and 1974, and mostly come from one review (Leonas, Sov. Phys. Usp. 15, 266 (1973)). At the middles of those curves, from 0.4 to 78 eV, r²SCAN's closest approach is off by a mean 5.4% (the mark was 5%, the signed mean is +3.7% and the worst 13%), CCSD(T)'s by 5.4% and the ZBL formula's by 9.7%. In its changes between pairs, of a mean 0.61 Å, r²SCAN is off by 21% (the mark was a third), with the right sign in 219 of the 222 over 0.1 Å.", "free_atoms_in_r²SCAN": {"S": {"spin": 2, "highest_filled_level_eV": -6.39}, "K": {"spin": 1, "highest_filled_level_eV": -2.59}}, "energies_eV": [{"distance_Å": 0.15, "r²SCAN": 10692.4, "LDA": 10675.7, "PBE0": 10690.7, "ωB97M-V": 10695.8, "Hartree–Fock": 10703.7, "MP2": 10694.9, "CCSD(T)": 10696.3, "ZBL": 10355.1, "Kr–C": 10613.3, "Molière": 10176.0}, {"distance_Å": 0.2, "r²SCAN": 6137.2, "LDA": 6122.6, "PBE0": 6135.3, "ωB97M-V": 6139.6, "Hartree–Fock": 6145.3, "MP2": 6137.8, "CCSD(T)": 6139.0, "ZBL": 5981.7, "Kr–C": 6200.3, "Molière": 5980.1}, {"distance_Å": 0.25, "r²SCAN": 3896.2, "LDA": 3882.5, "PBE0": 3894.3, "ωB97M-V": 3898.0, "Hartree–Fock": 3904.3, "MP2": 3897.0, "CCSD(T)": 3898.1, "ZBL": 3751.0, "Kr–C": 3948.4, "Molière": 3858.6}, {"distance_Å": 0.3, "r²SCAN": 2694.4, "LDA": 2681.5, "PBE0": 2692.9, "ωB97M-V": 2696.1, "Hartree–Fock": 2703.6, "MP2": 2695.8, "CCSD(T)": 2697.0, "ZBL": 2485.3, "Kr–C": 2658.8, "Molière": 2653.8}, {"distance_Å": 0.35, "r²SCAN": 1877.0, "LDA": 1866.4, "PBE0": 1875.9, "ωB97M-V": 1878.0, "Hartree–Fock": 1886.0, "MP2": 1878.2, "CCSD(T)": 1879.3, "ZBL": 1714.8, "Kr–C": 1862.0, "Molière": 1910.5}, {"distance_Å": 0.4, "r²SCAN": 1329.2, "LDA": 1320.5, "PBE0": 1328.5, "ωB97M-V": 1330.2, "Hartree–Fock": 1336.3, "MP2": 1329.9, "CCSD(T)": 1330.7, "ZBL": 1221.3, "Kr–C": 1342.9, "Molière": 1422.2}, {"distance_Å": 0.45, "r²SCAN": 969.8, "LDA": 962.6, "PBE0": 969.4, "ωB97M-V": 970.7, "Hartree–Fock": 976.4, "MP2": 970.3, "CCSD(T)": 971.0, "ZBL": 892.3, "Kr–C": 991.2, "Molière": 1085.5}, {"distance_Å": 0.5, "r²SCAN": 729.2, "LDA": 723.0, "PBE0": 729.0, "ωB97M-V": 730.1, "Hartree–Fock": 735.3, "MP2": 729.6, "CCSD(T)": 730.2, "ZBL": 665.9, "Kr–C": 745.7, "Molière": 844.3}, {"distance_Å": 0.6, "r²SCAN": 445.0, "LDA": 439.8, "PBE0": 444.8, "ωB97M-V": 445.6, "Hartree–Fock": 450.6, "MP2": 445.4, "CCSD(T)": 445.7, "ZBL": 390.0, "Kr–C": 441.8, "Molière": 531.8}, {"distance_Å": 0.7, "r²SCAN": 293.3, "LDA": 289.3, "PBE0": 293.4, "ωB97M-V": 294.4, "Hartree–Fock": 299.0, "MP2": 294.6, "CCSD(T)": 294.8, "ZBL": 240.5, "Kr–C": 274.7, "Molière": 347.6}, {"distance_Å": 0.8, "r²SCAN": 198.3, "LDA": 194.8, "PBE0": 198.4, "ωB97M-V": 199.3, "Hartree–Fock": 203.1, "MP2": 199.1, "CCSD(T)": 199.6, "ZBL": 154.1, "Kr–C": 177.3, "Molière": 232.9}, {"distance_Å": 0.9, "r²SCAN": 129.7, "LDA": 126.5, "PBE0": 129.7, "ωB97M-V": 130.4, "Hartree–Fock": 135.7, "MP2": 130.1, "CCSD(T)": 130.7, "ZBL": 101.7, "Kr–C": 117.9, "Molière": 158.8}, {"distance_Å": 1.0, "r²SCAN": 83.24, "LDA": 80.32, "PBE0": 83.21, "ωB97M-V": 83.73, "Hartree–Fock": 88.15, "MP2": 83.63, "CCSD(T)": 84.07, "ZBL": 68.71, "Kr–C": 80.26, "Molière": 109.7}, {"distance_Å": 1.1, "r²SCAN": 53.04, "LDA": 50.57, "PBE0": 53.05, "ωB97M-V": 53.47, "Hartree–Fock": 57.36, "MP2": 53.51, "CCSD(T)": 53.9, "ZBL": 47.35, "Kr–C": 55.66, "Molière": 76.57}, {"distance_Å": 1.2, "r²SCAN": 34.32, "LDA": 32.21, "PBE0": 34.36, "ωB97M-V": 34.69, "Hartree–Fock": 38.13, "MP2": 34.84, "CCSD(T)": 35.17, "ZBL": 33.19, "Kr–C": 39.19, "Molière": 53.91}, {"distance_Å": 1.3, "r²SCAN": 22.75, "LDA": 20.89, "PBE0": 22.8, "ωB97M-V": 23.06, "Hartree–Fock": 26.1, "MP2": 23.27, "CCSD(T)": 23.53, "ZBL": 23.61, "Kr–C": 27.92, "Molière": 38.22}, {"distance_Å": 1.4, "r²SCAN": 15.54, "LDA": 13.9, "PBE0": 15.59, "ωB97M-V": 15.8, "Hartree–Fock": 18.51, "MP2": 16.02, "CCSD(T)": 16.23, "ZBL": 17.03, "Kr–C": 20.09, "Molière": 27.27}, {"distance_Å": 1.5, "r²SCAN": 10.52, "LDA": 9.176, "PBE0": 10.68, "ωB97M-V": 10.91, "Hartree–Fock": 13.61, "MP2": 11.3, "CCSD(T)": 11.47, "ZBL": 12.44, "Kr–C": 14.57, "Molière": 19.55}, {"distance_Å": 1.6, "r²SCAN": 6.863, "LDA": 5.667, "PBE0": 7.031, "ωB97M-V": 7.239, "Hartree–Fock": 10.05, "MP2": 7.505, "CCSD(T)": 7.774, "ZBL": 9.188, "Kr–C": 10.64, "Molière": 14.08}, {"distance_Å": 1.8, "r²SCAN": 2.178, "LDA": 1.244, "PBE0": 2.311, "ωB97M-V": 2.408, "Hartree–Fock": 4.692, "MP2": 2.712, "CCSD(T)": 2.875, "ZBL": 5.175, "Kr–C": 5.756, "Molière": 7.384}, {"distance_Å": 2.0, "r²SCAN": -0.413, "LDA": -1.11, "PBE0": -0.281, "ωB97M-V": -0.287, "Hartree–Fock": 1.572, "MP2": 0.002, "CCSD(T)": 0.114, "ZBL": 3.025, "Kr–C": 3.165, "Molière": 3.921}, {"distance_Å": 2.2, "r²SCAN": -1.766, "LDA": -2.276, "PBE0": -1.621, "ωB97M-V": -1.702, "Hartree–Fock": -0.127, "MP2": -1.425, "CCSD(T)": -1.346, "ZBL": 1.825, "Kr–C": 1.761, "Molière": 2.104}], "closest_approach": {"about": "The turning point of a head-on collision with that energy in the centre-of-mass frame, by interpolating each method's energies.", "values": [{"energy_eV": 1, "distance_Å": {"r²SCAN": 1.876, "LDA": 1.816, "PBE0": 1.885, "ωB97M-V": 1.889, "Hartree–Fock": 2.044, "MP2": 1.911, "CCSD(T)": 1.922, "ZBL": 2.453, "Kr–C": 2.396, "Molière": 2.442}, "formulas'_errors_in_%_of_r²SCAN's_distance": {"ZBL": 30.7, "Kr–C": 27.7, "Molière": 30.2}, "of_the_methods_but_Hartree–Fock": {"spread_in_%_of_r²SCAN's_distance": 5.6, "against_ZBL": "all stop the atoms closer together"}}, {"energy_eV": 3, "distance_Å": {"r²SCAN": 1.755, "LDA": 1.705, "PBE0": 1.762, "ωB97M-V": 1.768, "Hartree–Fock": 1.898, "MP2": 1.784, "CCSD(T)": 1.793, "ZBL": 2.003, "Kr–C": 2.018, "Molière": 2.086}, "formulas'_errors_in_%_of_r²SCAN's_distance": {"ZBL": 14.1, "Kr–C": 15.0, "Molière": 18.8}, "of_the_methods_but_Hartree–Fock": {"spread_in_%_of_r²SCAN's_distance": 5.0, "against_ZBL": "all stop the atoms closer together"}}, {"energy_eV": 10, "distance_Å": {"r²SCAN": 1.512, "LDA": 1.48, "PBE0": 1.517, "ωB97M-V": 1.522, "Hartree–Fock": 1.602, "MP2": 1.532, "CCSD(T)": 1.537, "ZBL": 1.572, "Kr–C": 1.62, "Molière": 1.705}, "formulas'_errors_in_%_of_r²SCAN's_distance": {"ZBL": 3.9, "Kr–C": 7.1, "Molière": 12.8}, "of_the_methods_but_Hartree–Fock": {"spread_in_%_of_r²SCAN's_distance": 3.7, "against_ZBL": "all stop the atoms closer together"}}, {"energy_eV": 30, "distance_Å": {"r²SCAN": 1.232, "LDA": 1.216, "PBE0": 1.232, "ωB97M-V": 1.235, "Hartree–Fock": 1.262, "MP2": 1.236, "CCSD(T)": 1.239, "ZBL": 1.229, "Kr–C": 1.279, "Molière": 1.372}, "formulas'_errors_in_%_of_r²SCAN's_distance": {"ZBL": -0.2, "Kr–C": 3.8, "Molière": 11.3}, "of_the_methods_but_Hartree–Fock": {"spread_in_%_of_r²SCAN's_distance": 1.8, "against_ZBL": "they disagree on the sign"}}, {"energy_eV": 100, "distance_Å": {"r²SCAN": 0.959, "LDA": 0.952, "PBE0": 0.959, "ωB97M-V": 0.96, "Hartree–Fock": 0.971, "MP2": 0.96, "CCSD(T)": 0.961, "ZBL": 0.904, "Kr–C": 0.942, "Molière": 1.025}, "formulas'_errors_in_%_of_r²SCAN's_distance": {"ZBL": -5.7, "Kr–C": -1.8, "Molière": 6.9}, "of_the_methods_but_Hartree–Fock": {"spread_in_%_of_r²SCAN's_distance": 0.9, "against_ZBL": "all stop the atoms farther apart"}}, {"energy_eV": 300, "distance_Å": {"r²SCAN": 0.694, "LDA": 0.691, "PBE0": 0.694, "ωB97M-V": 0.695, "Hartree–Fock": 0.699, "MP2": 0.695, "CCSD(T)": 0.696, "ZBL": 0.653, "Kr–C": 0.681, "Molière": 0.736}, "formulas'_errors_in_%_of_r²SCAN's_distance": {"ZBL": -5.9, "Kr–C": -2.0, "Molière": 6.0}, "of_the_methods_but_Hartree–Fock": {"spread_in_%_of_r²SCAN's_distance": 0.7, "against_ZBL": "all stop the atoms farther apart"}}, {"energy_eV": 1000, "distance_Å": {"r²SCAN": 0.4449, "LDA": 0.4437, "PBE0": 0.4448, "ωB97M-V": 0.4451, "Hartree–Fock": 0.446, "MP2": 0.445, "CCSD(T)": 0.4451, "ZBL": 0.4314, "Kr–C": 0.4485, "Molière": 0.466}, "formulas'_errors_in_%_of_r²SCAN's_distance": {"ZBL": -3.0, "Kr–C": 0.8, "Molière": 4.7}, "of_the_methods_but_Hartree–Fock": {"spread_in_%_of_r²SCAN's_distance": 0.3, "against_ZBL": "all stop the atoms farther apart"}}, {"energy_eV": 3000, "distance_Å": {"r²SCAN": 0.285, "LDA": 0.2844, "PBE0": 0.285, "ωB97M-V": 0.2851, "Hartree–Fock": 0.2855, "MP2": 0.2851, "CCSD(T)": 0.2852, "ZBL": 0.2764, "Kr–C": 0.2841, "Molière": 0.2828}, "formulas'_errors_in_%_of_r²SCAN's_distance": {"ZBL": -3.0, "Kr–C": -0.3, "Molière": -0.8}, "of_the_methods_but_Hartree–Fock": {"spread_in_%_of_r²SCAN's_distance": 0.3, "against_ZBL": "all stop the atoms farther apart"}}]}, "momentum_transfer_cross_section": {"about": "The classical scattering integral of 1 − cos θ over the impact area, at that energy in the centre-of-mass frame, by our own quadrature. A calculated curve counts only where it's positive, so the pair's attraction is left out. The nuclear stopping is the energy that the moving atom loses to one at rest, integrated over the impact area, and so is that area times half its loss in a head-on collision. It's for the elements' mean masses, and leaves out electronic stopping.", "values": [{"energy_eV": 100, "area_Å²": {"r²SCAN": 3.4, "LDA": 3.34, "PBE0": 3.4, "ωB97M-V": 3.41, "Hartree–Fock": 3.49, "MP2": 3.41, "CCSD(T)": 3.41, "ZBL": 3.12, "Kr–C": 3.4, "Molière": 4.0}, "formulas'_errors_in_%_of_r²SCAN's_area": {"ZBL": -8.0, "Kr–C": 0.0, "Molière": 17.6}, "nuclear_stopping": {"S on K": {"energy_in_the_laboratory_eV": 182, "eV_Å²": {"r²SCAN": 306.0, "ZBL": 282.0}}, "K on S": {"energy_in_the_laboratory_eV": 222, "eV_Å²": {"r²SCAN": 373.0, "ZBL": 343.0}}}}, {"energy_eV": 300, "area_Å²": {"r²SCAN": 1.96, "LDA": 1.94, "PBE0": 1.96, "ωB97M-V": 1.97, "Hartree–Fock": 1.99, "MP2": 1.97, "CCSD(T)": 1.97, "ZBL": 1.7, "Kr–C": 1.84, "Molière": 2.18}, "formulas'_errors_in_%_of_r²SCAN's_area": {"ZBL": -13.6, "Kr–C": -6.0, "Molière": 11.3}, "nuclear_stopping": {"S on K": {"energy_in_the_laboratory_eV": 546, "eV_Å²": {"r²SCAN": 530.0, "ZBL": 458.0}}, "K on S": {"energy_in_the_laboratory_eV": 666, "eV_Å²": {"r²SCAN": 647.0, "ZBL": 559.0}}}}, {"energy_eV": 1000, "area_Å²": {"r²SCAN": 0.849, "LDA": 0.843, "PBE0": 0.849, "ωB97M-V": 0.85, "Hartree–Fock": 0.855, "MP2": 0.85, "CCSD(T)": 0.85, "ZBL": 0.779, "Kr–C": 0.846, "Molière": 0.953}, "formulas'_errors_in_%_of_r²SCAN's_area": {"ZBL": -8.2, "Kr–C": -0.4, "Molière": 12.2}, "nuclear_stopping": {"S on K": {"energy_in_the_laboratory_eV": 1820, "eV_Å²": {"r²SCAN": 765.0, "ZBL": 702.0}}, "K on S": {"energy_in_the_laboratory_eV": 2220, "eV_Å²": {"r²SCAN": 933.0, "ZBL": 856.0}}}}, {"energy_eV": 3000, "area_Å²": {"r²SCAN": 0.367, "LDA": 0.365, "PBE0": 0.367, "ωB97M-V": 0.367, "Hartree–Fock": 0.368, "MP2": 0.367, "CCSD(T)": 0.367, "ZBL": 0.342, "Kr–C": 0.366, "Molière": 0.379}, "formulas'_errors_in_%_of_r²SCAN's_area": {"ZBL": -6.9, "Kr–C": -0.3, "Molière": 3.3}, "nuclear_stopping": {"S on K": {"energy_in_the_laboratory_eV": 5460, "eV_Å²": {"r²SCAN": 992.0, "ZBL": 924.0}}, "K on S": {"energy_in_the_laboratory_eV": 6659, "eV_Å²": {"r²SCAN": 1210.0, "ZBL": 1130.0}}}}]}, "electronic_states": {"about": "In r²SCAN. The screening is the energy as a share of the bare nuclei's repulsion. The spin is the excess of electrons with one spin over those with the other, or 2S. Where S² is well over S(S + 1), the determinant mixes several spin states, and its spin needn't be the true ground state's. Other methods' spins are given where their lowest configuration's differs. A dipole is positive if the second atom's end is. The next configuration's energy is over the lowest's, and is given only where one that was run lies within 1 eV. It has to differ in its numbers of σ, π, δ or φ electrons, or of doubly filled orbitals.", "values": [{"distance_Å": 0.15, "screening": 0.366, "electrons": "17 σ, 14 π, 4 δ", "spin": 3, "S²": 3.75, "highest_filled_level_eV": -5.0, "dipole_D": -0.38, "next_configuration_eV": 0.99, "starts_tried": 9}, {"distance_Å": 0.2, "screening": 0.28, "electrons": "17 σ, 14 π, 4 δ", "spin": 3, "S²": 3.75, "highest_filled_level_eV": -4.51, "dipole_D": 0.35, "next_configuration_eV": 0.85, "starts_tried": 14}, {"distance_Å": 0.25, "screening": 0.223, "electrons": "17 σ, 14 π, 4 δ", "spin": 3, "S²": 3.75, "highest_filled_level_eV": -3.89, "dipole_D": 1.6, "next_configuration_eV": 1.0, "starts_tried": 15}, {"distance_Å": 0.3, "screening": 0.185, "electrons": "17 σ, 14 π, 4 δ", "spin": 3, "S²": 3.75, "highest_filled_level_eV": -3.26, "dipole_D": 2.19, "next_configuration_eV": 0.9, "starts_tried": 15}, {"distance_Å": 0.35, "screening": 0.15, "electrons": "19 σ, 12 π, 4 δ", "spin": 1, "S²": 0.75, "highest_filled_level_eV": -2.24, "dipole_D": -2.44, "next_configuration_eV": 0.23, "starts_tried": 7}, {"distance_Å": 0.4, "screening": 0.121, "electrons": "18 σ, 13 π, 4 δ", "spin": 1, "S²": 0.75, "highest_filled_level_eV": -1.44, "dipole_D": 3.64, "next_configuration_eV": 0.29, "starts_tried": 7}, {"distance_Å": 0.45, "screening": 0.0997, "electrons": "18 σ, 13 π, 4 δ", "spin": 1, "S²": 0.75, "highest_filled_level_eV": -1.53, "dipole_D": 3.27, "next_configuration_eV": 1.0, "starts_tried": 6}, {"distance_Å": 0.5, "screening": 0.0833, "electrons": "18 σ, 13 π, 4 δ", "spin": 1, "S²": 0.75, "highest_filled_level_eV": -1.87, "dipole_D": 3.06, "starts_tried": 7}, {"distance_Å": 0.6, "screening": 0.061, "electrons": "18 σ, 13 π, 4 δ", "spin": 1, "S²": 0.75, "highest_filled_level_eV": -2.64, "dipole_D": 3.08, "starts_tried": 15}, {"distance_Å": 0.7, "screening": 0.0469, "electrons": "18 σ, 14 π, 3 δ", "spin": 3, "S²": 3.76, "highest_filled_level_eV": -3.78, "dipole_D": 2.36, "spin_in_other_methods": {"Hartree–Fock": 5}, "next_configuration_eV": 0.82, "starts_tried": 21}, {"distance_Å": 0.8, "screening": 0.0362, "electrons": "18 σ, 15 π, 2 δ", "spin": 3, "S²": 3.87, "highest_filled_level_eV": -3.21, "dipole_D": 1.91, "spin_in_other_methods": {"Hartree–Fock": 5, "MP2": 1}, "next_configuration_eV": 0.19, "starts_tried": 21}, {"distance_Å": 0.9, "screening": 0.0267, "electrons": "18 σ, 16 π, 1 δ", "spin": 1, "S²": 0.75, "highest_filled_level_eV": -2.48, "dipole_D": 1.88, "next_configuration_eV": 0.87, "starts_tried": 15}, {"distance_Å": 1.0, "screening": 0.019, "electrons": "19 σ, 16 π", "spin": 1, "S²": 0.75, "highest_filled_level_eV": -2.51, "dipole_D": 0.89, "next_configuration_eV": 0.1, "starts_tried": 10}, {"distance_Å": 1.1, "screening": 0.0133, "electrons": "19 σ, 16 π", "spin": 1, "S²": 0.75, "highest_filled_level_eV": -2.51, "dipole_D": 1.18, "next_configuration_eV": 0.74, "starts_tried": 8}, {"distance_Å": 1.2, "screening": 0.00941, "electrons": "19 σ, 16 π", "spin": 1, "S²": 0.75, "highest_filled_level_eV": -2.53, "dipole_D": 1.21, "next_configuration_eV": 0.99, "starts_tried": 8}, {"distance_Å": 1.3, "screening": 0.00676, "electrons": "19 σ, 16 π", "spin": 1, "S²": 0.75, "highest_filled_level_eV": -2.56, "dipole_D": 0.99, "starts_tried": 8}, {"distance_Å": 1.4, "screening": 0.00497, "electrons": "19 σ, 16 π", "spin": 1, "S²": 0.75, "highest_filled_level_eV": -2.65, "dipole_D": -0.06, "starts_tried": 8}, {"distance_Å": 1.5, "screening": 0.00361, "electrons": "19 σ, 16 π", "spin": 1, "S²": 0.75, "highest_filled_level_eV": -2.49, "dipole_D": 0.76, "starts_tried": 8}, {"distance_Å": 1.6, "screening": 0.00251, "electrons": "19 σ, 16 π", "spin": 1, "S²": 0.75, "highest_filled_level_eV": -2.83, "dipole_D": 2.97, "starts_tried": 6}, {"distance_Å": 1.8, "screening": 0.000895, "electrons": "19 σ, 16 π", "spin": 1, "S²": 0.76, "highest_filled_level_eV": -3.91, "dipole_D": 5.43, "starts_tried": 6}, {"distance_Å": 2.0, "screening": -0.000189, "electrons": "19 σ, 16 π", "spin": 1, "S²": 0.76, "highest_filled_level_eV": -4.79, "dipole_D": 6.58, "starts_tried": 6}, {"distance_Å": 2.2, "screening": -0.000887, "electrons": "19 σ, 16 π", "spin": 1, "S²": 0.76, "highest_filled_level_eV": -4.49, "dipole_D": 7.52, "next_configuration_eV": 0.61, "starts_tried": 7}]}, "convergence_with_the_basis": [{"distance_Å": 0.3, "r²SCAN_eV": {"double_zeta": 2718.8, "triple_zeta": 2694.4, "quadruple_zeta": 2692.4}, "triple_over_quadruple_in_%": 0.1}, {"distance_Å": 0.7, "r²SCAN_eV": {"double_zeta": 298.3, "triple_zeta": 293.3, "quadruple_zeta": 293.0}, "triple_over_quadruple_in_%": 0.1}, {"distance_Å": 1.2, "r²SCAN_eV": {"double_zeta": 35.19, "triple_zeta": 34.32, "quadruple_zeta": 34.25}, "triple_over_quadruple_in_%": 0.2}, {"distance_Å": 1.8, "r²SCAN_eV": {"double_zeta": 2.313, "triple_zeta": 2.178, "quadruple_zeta": 2.157}, "triple_over_quadruple_in_%": 1.0}], "against_VASP": {"about": "How close VASP's PAW files can come. These are other runs than those above: r²SCAN without spin and with Fermi smearing of 0.3 eV, for the pair and its atoms, so that both codes treat spin and occupations alike. The values are free energies. VASP had its PBE-made files, a cubic box of 11 Å and the stated cutoff. Its error is against PySCF with all electrons, and includes those of its frozen cores, its overlapping spheres, its cutoff and its box, and that of PySCF's basis. The box's reached 3.5% in tests with Cs, at 3 eV. VASP's error is given as a percentage only where the all-electron repulsion is over 3 eV. A null is a run that didn't converge or finish, as VASP's may not where its spheres overlap far.", "values": [{"distance_Å": 0.7, "all_electrons_eV": 293.6, "VASP_eV": {"S and K_pv at 400 eV": 155.1, "S and K_sv at 400 eV": 215.6, "S_h and K_sv_GW at 900 eV": 257.5}, "error_in_%": {"S and K_pv at 400 eV": -47.2, "S and K_sv at 400 eV": -26.6, "S_h and K_sv_GW at 900 eV": -12.3}}, {"distance_Å": 0.8, "all_electrons_eV": 198.3, "VASP_eV": {"S and K_pv at 400 eV": 99.13, "S and K_sv at 400 eV": 141.2, "S_h and K_sv_GW at 900 eV": 170.7}, "error_in_%": {"S and K_pv at 400 eV": -50.0, "S and K_sv at 400 eV": -28.8, "S_h and K_sv_GW at 900 eV": -13.9}}, {"distance_Å": 0.9, "all_electrons_eV": 129.3, "VASP_eV": {"S and K_pv at 400 eV": 64.96, "S and K_sv at 400 eV": 93.65, "S_h and K_sv_GW at 900 eV": 113.1}, "error_in_%": {"S and K_pv at 400 eV": -49.8, "S and K_sv at 400 eV": -27.6, "S_h and K_sv_GW at 900 eV": -12.5}}, {"distance_Å": 1.0, "all_electrons_eV": 82.54, "VASP_eV": {"S and K_pv at 400 eV": 44.35, "S and K_sv at 400 eV": 63.01, "S_h and K_sv_GW at 900 eV": 74.87}, "error_in_%": {"S and K_pv at 400 eV": -46.3, "S and K_sv at 400 eV": -23.7, "S_h and K_sv_GW at 900 eV": -9.3}}, {"distance_Å": 1.1, "all_electrons_eV": 52.61, "VASP_eV": {"S and K_pv at 400 eV": 31.91, "S and K_sv at 400 eV": 42.91, "S_h and K_sv_GW at 900 eV": 49.54}, "error_in_%": {"S and K_pv at 400 eV": -39.4, "S and K_sv at 400 eV": -18.4, "S_h and K_sv_GW at 900 eV": -5.8}}, {"distance_Å": 1.2, "all_electrons_eV": 33.94, "VASP_eV": {"S and K_pv at 400 eV": 24.08, "S and K_sv at 400 eV": 29.63, "S_h and K_sv_GW at 900 eV": 32.88}, "error_in_%": {"S and K_pv at 400 eV": -29.1, "S and K_sv at 400 eV": -12.7, "S_h and K_sv_GW at 900 eV": -3.1}}, {"distance_Å": 1.3, "all_electrons_eV": 22.37, "VASP_eV": {"S and K_pv at 400 eV": 18.74, "S and K_sv at 400 eV": 20.76, "S_h and K_sv_GW at 900 eV": 22.05}, "error_in_%": {"S and K_pv at 400 eV": -16.2, "S and K_sv at 400 eV": -7.2, "S_h and K_sv_GW at 900 eV": -1.4}}, {"distance_Å": 1.4, "all_electrons_eV": 15.1, "VASP_eV": {"S and K_pv at 400 eV": 14.72, "S and K_sv at 400 eV": 14.71, "S_h and K_sv_GW at 900 eV": 15.01}, "error_in_%": {"S and K_pv at 400 eV": -2.5, "S and K_sv at 400 eV": -2.6, "S_h and K_sv_GW at 900 eV": -0.6}}, {"distance_Å": 1.5, "all_electrons_eV": 10.18, "VASP_eV": {"S and K_pv at 400 eV": 11.2, "S and K_sv at 400 eV": 10.28, "S_h and K_sv_GW at 900 eV": 10.17}, "error_in_%": {"S and K_pv at 400 eV": 10.0, "S and K_sv at 400 eV": 0.9, "S_h and K_sv_GW at 900 eV": -0.1}}, {"distance_Å": 1.6, "all_electrons_eV": 6.605, "VASP_eV": {"S and K_pv at 400 eV": 8.007, "S and K_sv at 400 eV": 6.848, "S_h and K_sv_GW at 900 eV": 6.623}, "error_in_%": {"S and K_pv at 400 eV": 21.2, "S and K_sv at 400 eV": 3.7, "S_h and K_sv_GW at 900 eV": 0.3}}, {"distance_Å": 1.8, "all_electrons_eV": 2.019, "VASP_eV": {"S and K_pv at 400 eV": 3.087, "S and K_sv at 400 eV": 2.208, "S_h and K_sv_GW at 900 eV": 2.036}}, {"distance_Å": 2.0, "all_electrons_eV": -0.512, "VASP_eV": {"S and K_pv at 400 eV": 0.083, "S and K_sv at 400 eV": -0.395, "S_h and K_sv_GW at 900 eV": -0.489}}]}, "run_times": ["a free atom's levels in PySCF, in r²SCAN and then Hartree–Fock, to choose its frozen core, 2 runs (1 atoms): 3 s each on 16 vCPUs (AMD EPYC).", "all-electron runs of a free atom in PySCF: a search of its configurations in r²SCAN, and then LDA, PBE0, ωB97M-V, Hartree–Fock, MP2 and CCSD(T), 2 runs (1 atoms): 16 to 21 s each on 16 vCPUs (AMD EPYC).", "all-electron runs of the pair at each distance in PySCF: a search of its configurations in r²SCAN, and then LDA, PBE0, ωB97M-V, Hartree–Fock, MP2 and CCSD(T) (2 atoms): 3,752 s on 16 vCPUs (AMD EPYC).", "a search of the pair's configurations, in all-electron Hartree–Fock in PySCF (2 atoms): 96 s on 16 vCPUs (AMD EPYC).", "all-electron r²SCAN single points without spin in PySCF, of the pair and its atoms (2 atoms): 39 s on 16 vCPUs (AMD EPYC)."]}